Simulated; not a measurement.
{"formula": "Pd3Bi2Se2", "space_group": "C2/m", "property": "electric field gradients and quadrupole couplings", "method": {"name": "r²SCAN", "program": "dft", "known_error": "In our tests on 74 crystals, 83 quadrupole couplings of various elements lay typically 10% from the measured ones, and within 25% four times in five, though small ones can be far off."}, "notes": ["The gradients are for atoms at rest. Vzz is the tensor's principal value of largest size. A coupling is the size of eQVzz/h, for the isotope's tabulated quadrupole moment Q (Stone, IAEA, INDC(NDS)-0833, 2021, and for Bi arXiv:2503.19488). A site's number counts its element's sites in the structure's order. The gradients are calculated with harder PAW data than usual, which can change the gradients at elements other than Bi by about a tenth.", "Spin–orbit coupling is left out, which can move the gradients at and beside Bi. In our tests it moved some heavy elements' by next to nothing, and Bi's in Bi₂Se₃ by over half."], "caution": "Some of these results are doubtful; see the notes after them.", "structure": {"cell": {"a": 11.885, "b": 8.524, "c": 8.476, "beta": 133.36}, "sites": [["Pd", "4e", 0.25, 0.25, 0], ["Pd", "4g", 0, 0.2143, 0], ["Pd", "4i", 0.4702, 0, 0.6887], ["Bi", "4i", 0.2502, 0, 0.2366], ["Bi", "4i", 0.2975, 0, 0.8149], ["Se", "8j", 0.0294, 0.211, 0.3176]], "relaxed_in": "r²SCAN", "starting_structure": "a calculated one from the Materials Project"}, "values": {"sites": {"Pd1": {"Vzz_1e21_V_per_m2": null}, "Pd2": {"Vzz_1e21_V_per_m2": null}, "Pd3": {"Vzz_1e21_V_per_m2": null}, "Bi1": {"Vzz_1e21_V_per_m2": -23.1, "asymmetry": 0.42, "Vzz_axis": "at 17° to its shortest bond (to Pd)", "isotope": "209Bi", "quadrupole_coupling_size_MHz": 236, "highest_NQR_line_MHz": 38.8}, "Bi2": {"Vzz_1e21_V_per_m2": 23.9, "asymmetry": 0.28, "Vzz_axis": "at 70° to its shortest bond (to Pd)", "isotope": "209Bi", "quadrupole_coupling_size_MHz": 244, "highest_NQR_line_MHz": 40.4}, "Se": {"Vzz_1e21_V_per_m2": -2.82, "asymmetry": 0.5}}}, "ground_state": {"method": "r²SCAN", "program": "dft", "energy_above_hull_meV_per_atom": 0, "magnetic_order": "none"}, "notes_on_the_results": {"notes": ["In 10²¹ V/m², Vzz comes out as −5.76 (asymmetry 0.48) at Pd1, −6.18 (asymmetry 0.62) at Pd2 and −6.77 (asymmetry 0.27) at Pd3. That isn't given as a value, since it's what is left of large parts that cancel, on which our codes have disagreed.", "At Bi1, a coarser mesh of k-points changes the gradient by 5%.", "At Bi2, a coarser mesh of k-points changes the gradient by 7%.", "By Löwdin's projections, Bi1's p orbital along the axis of Vzz holds 1.03 electrons, and the two across it 0.95 each on average; Bi2's p orbital along the axis of Vzz holds 0.90 electrons, and the two across it 1.00 each on average. These counts move charge from anions to cations, so they compare only between sites with like neighbours, and to about 0.03 electron. In our tests an imbalance of under 0.2 electron followed the gradient poorly.", "At Se, a coarser mesh of k-points may change the gradient by up to a quarter, or by 0.04 × 10²¹ V/m² where it is small."]}, "run_times": {"this_property": ["r²SCAN single point with electric field gradients, 2 runs (14 atoms, 800 eV cutoff): 38 s (288 k-points) and 74 s (648 k-points) on 16 vCPUs (AMD EPYC).", "r²SCAN single point (14 atoms, 288 k-points): 24 s on 16 vCPUs (AMD EPYC).", "Together these used 36 vCPU-minutes."]}}